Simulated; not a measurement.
{"formula": "K9Fe2S7", "space_group": "P2_13", "property": "band gap", "method": {"name": "HSE06, without phonons or spin–orbit coupling", "program": "dft", "known_error": "In our tests on 44 magnetic insulators of 3d metals, HSE06 missed the measured gap, mostly an edge of absorption, by 0.7 eV on average, and was usually too wide."}, "notes": ["HSE06 can open a false gap in a magnetic chalcogenide, pnictide or intermetallic compound of V, Cr, Fe, Co or Ni that is really a metal, or make a real gap far too wide: in one of our tests three times the measured one.", "Excitations within a partly filled d shell can absorb light far below this gap.", "The remaining notes are on the crystal's structure and ground state.", "r²SCAN+rVV10 can choose the wrong magnetic order, or give one to a crystal that really has none."], "values": {"band_gap_eV": 2.92, "gap_type": "direct", "valence_top_at": "M", "conduction_bottom_at": "M", "least_direct_gap_eV": 2.92}, "structure": {"cell": {"a": 12.547}, "sites": [["K", "4a", 0.0099, 0.0099, 0.0099], ["K", "4a", 0.1917, 0.1917, 0.1917], ["K", "4a", 0.8331, 0.8331, 0.8331], ["K", "12b", 0.0437, 0.7925, 0.5724], ["K", "12b", 0.0508, 0.7491, 0.0825], ["Fe", "4a", 0.3502, 0.3502, 0.3502], ["Fe", "4a", 0.6785, 0.6785, 0.6785], ["S", "4a", 0.4581, 0.4581, 0.4581], ["S", "12b", 0.0599, 0.6893, 0.3253], ["S", "12b", 0.0827, 0.819, 0.8366]], "relaxed_in": "r²SCAN+rVV10", "starting_structure": "a calculated one from the Materials Project"}, "ground_state": {"method": "r²SCAN+rVV10", "program": "dft", "energy_above_hull_meV_per_atom": 0, "band_gap_eV": 1.38, "magnetic_order": "antiferromagnetic"}, "run_times": {"this_property": ["HSE06 single point with band energies (72 atoms, 4 k-points, bands at 1 k-point, spin-polarised): 2.4 min on 32 vCPUs (Intel Xeon)."]}}